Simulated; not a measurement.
{"formula": "Mo3Se4S2", "space_group": "P3m1", "property": "band gap", "method": {"name": "HSE06, without phonons or spin–orbit coupling, but for the values that name the coupling", "program": "dft"}, "values": {"band_gap_eV": 0.86, "gap_type": "indirect", "valence_top_at": "A", "conduction_bottom_at": "K", "least_direct_gap_eV": 0.96, "least_direct_gap_at": "H", "band_gap_with_spin_orbit_eV": 0.84}, "structure": {"cell": {"a": 3.258, "c": 19.924}, "sites": [["Mo", "1a", 0, 0, 0], ["Mo", "1a", 0, 0, 0.3496], ["Mo", "1b", "1/3", "2/3", 0.6691], ["Se", "1a", 0, 0, 0.5852], ["Se", "1a", 0, 0, 0.7532], ["Se", "1b", "1/3", "2/3", 0.084], ["Se", "1b", "1/3", "2/3", 0.916], ["S", "1b", "1/3", "2/3", 0.2729], ["S", "1b", "1/3", "2/3", 0.4265]], "relaxed_in": "r²SCAN+rVV10", "starting_structure": "a calculated one from the Alexandria database"}, "ground_state": {"method": "r²SCAN+rVV10", "program": "dft", "energy_above_hull_meV_per_atom": 20, "band_gap_eV": 0.55, "magnetic_order": "none"}, "notes_on_the_results": {"notes": ["The gap with spin–orbit coupling is HSE06's, less the 0.02 eV that the coupling takes from the gap in r²SCAN on this structure.", "The remaining notes are on the crystal's structure and ground state.", "The crystal lies 20 meV per atom above another structure of this formula, one from our own calculations in space group Cmcm."], "on_the_method": {"known_error": "In our tests on 27 semiconductors to which it gave under 1 eV, HSE06 missed the measured gap by 0.2 eV on average."}}, "run_times": {"this_property": ["HSE06 single point with band energies (9 atoms, 144 k-points, bands at 3 k-points): 52 s on 16 vCPUs (AMD EPYC).", "HSE06 single point (9 atoms, 144 k-points): 87 s on 16 vCPUs (AMD EPYC).", "r²SCAN single point, 2 runs (9 atoms): 12 s (98 k-points) and 15 s (288 k-points) on 4 vCPUs (AMD EPYC).", "r²SCAN single point with band energies, 3 runs (9 atoms, 144 k-points): from 11 s (bands at 9 k-points) to 27 s (bands at 105 k-points) on 4 vCPUs (AMD EPYC), summing to 55 s.", "r²SCAN+SOC single point with band energies (9 atoms, 144 k-points, with a search for the band edges over many further k-points): 76 s on 16 vCPUs (AMD EPYC).", "Together these used 63 vCPU-minutes.", "Of these, the runs added for a study of the band edges with spin–orbit coupling (methods run: r²SCAN, r²SCAN+SOC) used 26 vCPU-minutes.", "A calculation may also rest on runs that weren't added for it."]}}